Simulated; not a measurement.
{"material": "amorphous SiO₂/largely crystalline HfO₂ with an oxide layer of 50% Lu and 50% Tl", "family": "dipole layers between amorphous silica and largely crystalline hafnia", "design": {"dopant": "Tl", "codopant": "Lu", "share": 50}, "added_cations_1e14_per_cm2": {"Lu": 3.63, "Tl": 3.63}, "method": "Learned potentials made this structure. NEP89 quenched the two films, and PET-MAD relaxed them, and then, with every mass set to 25 u, melted the middle of the stack at 5000 K, held it at 3200 K for 4.5 ps, cooled it to 1400 K in 9 ps and then to 100 K, and relaxed it. r²SCAN at 500 eV (PAW, Γ point, dipole correction) then relaxed it for up to 12 steps, towards 0.12 eV/Å. Atoms tagged 0 stayed where the potentials put them, and those tagged 2 moved as one body. The undoped stacks' and crystalline oxides' values were calculated beforehand in the DFT code, with the same PAW files. A threshold shift is the vacuum step of a blank, which is the same stack with a layer of HfO₂, less this stack's.", "check_against_measurements": "This method missed its check: for six elements, differences between mean shifts were 0.32 V off, where 0.25 was allowed and predicting no change gives 0.44. That supports a large change's direction, and not its size. The other quantities are unchecked. No measured shift was compared for Lu. No measured shift was compared for Tl.", "limits": "There is no silicon channel, gate metal or fixed charge, and the layer was put at the interface by hand. The potentials have no explicit long-range electrostatics. PET-MAD's energies favour large dipoles more than r²SCAN's do, so it probably exaggerates differences between layers. The slab's free faces can set its gap. The melt's height is fixed by an assumed volume for each oxide, which the added thickness mostly repeats.", "note": "This is one small glass. Its step scatters from glass to glass by 0.6 to 1.2 V, depending on the layer, so only the mean of many is a prediction. A state's shares are as the DFT code divides it among the atoms, and another division would give other shares.", "zero_of_the_shifts": "The blank only adds HfO₂ to HfO₂, which should shift nothing, yet its vacuum step lies 0.26 ± 0.05 V from that of the stack with no layer, for an unknown cause. So the zero of these shifts is unsure by about that much, and those from the blank were mostly more negative than the measured ones.", "threshold_shift_of_all_cells_V": {"mean": -0.734, "standard_error": 0.084, "cells": 125, "mean_from_the_stack_with_no_layer": -0.454}, "r2SCAN": {"vacuum_step_hafnia_less_silica_eV": -0.635, "slab_gap_eV": 3.325, "highest_filled_state_shares": {"O": 0.61, "Si": 0.02, "Hf": 0.03, "Tl": 0.34, "Lu": 0.01}, "lowest_empty_state_shares": {"O": 0.32, "Si": 0.02, "Hf": 0.01, "Tl": 0.64, "Lu": 0.0}, "threshold_shift_V": -0.704, "largest_force_left_eV_per_angstrom": 0.41, "dopants": {"Lu": {"effective_coordination_number": 4.67, "oxygen_bond_angstrom": 2.171, "share_of_its_oxygens_on_Si": 0.16, "share_of_its_oxygens_on_Hf": 0.89}, "Tl": {"effective_coordination_number": 3.55, "oxygen_bond_angstrom": 2.723, "share_of_its_oxygens_on_Si": 0.47, "share_of_its_oxygens_on_Hf": 0.6}}, "Si_O_Si_bridges": 44, "oxygens_on_one_Si": 8, "O_O_bonds": 0}, "structure_from_the_learned_potentials": {"cell_angstrom": [10.5, 10.5, 30.0], "elements": "O Si O O O O Si O O O Si O O O Si O O Si O Si O Si O O O Si O Si Si O Si Si O O O O Si O O O O O Si O O O O O Si Si Si Si O O O O O O O O Si O O Si Si Si O O Si O Si O Hf O O O Hf Hf Hf O O O Hf Hf O O O Hf Hf O O Hf O O O O Hf O O Hf Hf Hf O O O O O O Hf O Hf O O O O O Hf O Hf Hf O Hf O Hf O O O O O O Hf O Hf O O O O O Hf Hf O O O O Tl Lu O Tl Lu Lu O O Tl O O O Lu O Tl O", "tags": "1010111101100101101110101000101111011100001000010010101001000001011011002222222111221221121211111221122211222111212121212121212122112212121112111111111111111111", "positions_angstrom": [[7.383, 2.29, 14.317], [9.276, 6.598, 9.185], [1.407, 10.286, 10.917], [2.996, 5.014, 5.468], [7.169, 1.616, 11.743], [5.93, 7.723, 12.295], [8.806, 5.144, 11.68], [10.266, 0.278, 13.128], [1.563, 6.036, 7.199], [8.718, 6.441, 10.686], [0.103, 0.629, 11.577], [9.256, 2.443, 7.753], [2.486, 1.594, 9.193], [3.763, 1.132, 11.25], [8.118, 1.306, 7.642], [9.231, 0.32, 10.709], [4.668, 3.653, 11.95], [5.619, 5.34, 8.739], [2.594, 1.088, 13.573], [2.8, 0.387, 10.207], [7.528, 4.158, 11.359], [3.418, 9.474, 7.722], [2.513, 3.936, 13.652], [8.483, 7.932, 8.667], [4.442, 9.715, 12.632], [4.455, 5.193, 6.171], [5.246, 6.572, 5.809], [1.819, 4.564, 6.536], [3.924, 0.767, 12.818], [4.248, 5.209, 7.829], [10.13, 0.827, 14.748], [0.86, 3.572, 10.642], [8.925, 5.487, 13.214], [10.207, 4.512, 11.223], [0.328, 7.123, 9.132], [6.109, 5.385, 13.055], [5.976, 9.314, 12.216], [2.264, 4.284, 11.05], [0.644, 3.569, 9.04], [4.739, 2.2, 7.885], [10.146, 8.079, 6.758], [4.772, 8.794, 7.146], [5.103, 6.667, 13.273], [6.522, 4.073, 8.22], [7.016, 1.912, 6.608], [3.622, 9.763, 9.325], [6.17, 6.789, 8.267], [6.641, 9.803, 10.789], [5.922, 2.996, 7.129], [5.887, 7.631, 6.894], [7.612, 0.616, 10.533], [8.675, 8.676, 7.241], [1.023, 0.7, 15.545], [8.685, 10.321, 7.29], [0.606, 2.15, 11.357], [0.257, 4.085, 6.433], [2.465, 3.141, 7.057], [4.904, 7.19, 14.732], [2.119, 8.528, 7.575], [7.323, 1.287, 9.056], [10.026, 3.853, 7.886], [3.101, 0.407, 6.989], [5.366, 3.873, 5.869], [5.982, 4.573, 11.65], [0.922, 7.451, 7.638], [6.766, 1.261, 13.283], [5.165, 1.515, 13.588], [9.201, 5.213, 8.286], [3.268, 4.441, 12.34], [5.499, 5.389, 10.325], [3.167, 1.871, 7.737], [7.318, 8.254, 6.404], [9.71, 2.396, 23.002], [8.356, 9.399, 24.463], [3.105, 5.895, 24.472], [8.355, 5.895, 24.464], [9.723, 5.894, 22.995], [7.054, 4.143, 24.102], [9.723, 9.397, 22.994], [3.625, 0.738, 18.372], [7.6, 8.088, 16.874], [3.69, 6.055, 12.539], [1.808, 7.645, 24.102], [7.06, 7.646, 24.094], [9.397, 5.895, 20.969], [8.297, 0.659, 22.512], [5.906, 2.398, 24.53], [8.832, 4.11, 20.241], [7.387, 6.052, 17.194], [3.047, 4.138, 22.521], [9.314, 5.46, 16.122], [1.801, 0.647, 24.11], [3.557, 2.284, 15.959], [3.181, 4.149, 19.186], [7.007, 7.762, 19.713], [8.563, 5.234, 18.543], [1.854, 2.452, 14.914], [0.653, 2.396, 24.532], [5.576, 4.143, 22.718], [1.645, 7.674, 19.13], [0.019, 0.591, 19.897], [4.471, 5.896, 23.0], [0.327, 4.143, 22.719], [5.915, 5.901, 24.522], [5.015, 3.084, 17.909], [6.993, 3.303, 20.018], [3.06, 7.648, 22.518], [5.575, 0.65, 22.718], [4.459, 2.397, 23.009], [9.495, 2.227, 20.854], [7.88, 10.138, 17.339], [4.703, 5.822, 20.87], [5.916, 9.394, 24.524], [1.632, 9.718, 19.912], [5.586, 7.647, 22.706], [3.667, 7.885, 18.67], [7.054, 0.648, 24.101], [4.641, 2.13, 20.807], [4.47, 9.397, 23.002], [8.842, 7.748, 20.313], [3.097, 2.398, 24.49], [5.072, 7.587, 19.993], [8.298, 4.137, 22.513], [5.199, 4.202, 19.57], [0.664, 5.899, 24.526], [4.572, 9.442, 20.858], [3.104, 9.399, 24.474], [9.541, 9.554, 20.916], [0.327, 0.65, 22.719], [3.046, 0.659, 22.523], [0.168, 5.018, 17.52], [1.68, 6.338, 20.467], [1.802, 4.143, 24.108], [8.347, 2.398, 24.481], [1.377, 3.52, 16.779], [0.338, 7.646, 22.709], [10.124, 7.814, 18.875], [8.31, 7.648, 22.508], [3.246, 0.454, 20.258], [3.004, 2.574, 17.915], [1.454, 6.453, 17.508], [0.663, 9.393, 24.525], [6.415, 0.642, 16.502], [5.768, 5.799, 18.433], [8.658, 8.161, 14.475], [8.57, 4.071, 14.695], [6.842, 4.491, 16.002], [4.16, 9.636, 16.351], [5.735, 2.515, 15.959], [6.782, 1.228, 20.691], [1.745, 1.883, 19.859], [7.08, 0.028, 19.131], [3.747, 5.779, 16.398], [9.602, 0.458, 18.245], [8.945, 0.035, 15.471], [10.14, 2.504, 14.571], [1.763, 4.304, 20.669], [6.914, 10.11, 13.334], [1.295, 7.39, 11.855], [0.141, 4.053, 19.296]]}, "structure_after_r2SCAN": {"cell_angstrom": [10.5, 10.5, 30.0], "elements": "O Si O O O O Si O O O Si O O O Si O O Si O Si O Si O O O Si O Si Si O Si Si O O O O Si O O O O O Si O O O O O Si Si Si Si O O O O O O O O Si O O Si Si Si O O Si O Si O Hf O O O Hf Hf Hf O O O Hf Hf O O O Hf Hf O O Hf O O O O Hf O O Hf Hf Hf O O O O O O Hf O Hf O O O O O Hf O Hf Hf O Hf O Hf O O O O O O Hf O Hf O O O O O Hf Hf O O O O Tl Lu O Tl Lu Lu O O Tl O O O Lu O Tl O", "tags": "1010111101100101101110101000101111011100001000010010101001000001011011002222222111221221121211111221122211222111212121212121212122112212121112111111111111111111", "positions_angstrom": [[7.831, 2.177, 14.326], [9.276, 6.598, 9.185], [1.594, 10.278, 10.951], [2.996, 5.014, 5.468], [7.63, 1.609, 11.73], [5.854, 7.791, 12.259], [8.623, 5.063, 11.672], [10.461, 0.196, 13.062], [1.563, 6.036, 7.199], [8.703, 6.372, 10.676], [0.231, 0.568, 11.51], [9.256, 2.443, 7.753], [2.486, 1.594, 9.193], [4.049, 1.175, 11.078], [8.118, 1.306, 7.642], [9.415, 0.191, 10.567], [4.416, 3.751, 11.96], [5.619, 5.34, 8.739], [2.928, 1.465, 13.365], [2.928, 0.432, 10.208], [7.269, 4.185, 11.397], [3.418, 9.474, 7.722], [2.44, 4.168, 13.81], [8.483, 7.932, 8.667], [4.635, 9.92, 12.686], [4.455, 5.193, 6.171], [5.246, 6.572, 5.809], [1.819, 4.564, 6.536], [4.25, 1.018, 12.683], [4.248, 5.209, 7.829], [10.548, 0.684, 14.697], [0.72, 3.554, 10.66], [8.808, 5.402, 13.206], [9.859, 4.185, 11.177], [0.328, 7.123, 9.132], [5.869, 5.473, 13.076], [6.113, 9.371, 12.243], [1.984, 4.423, 11.178], [0.644, 3.569, 9.04], [4.739, 2.2, 7.885], [10.146, 8.079, 6.758], [4.772, 8.794, 7.146], [4.924, 6.803, 13.21], [6.522, 4.073, 8.22], [7.016, 1.912, 6.608], [3.622, 9.763, 9.325], [6.17, 6.789, 8.267], [6.768, 9.835, 10.802], [5.922, 2.996, 7.129], [5.887, 7.631, 6.894], [7.794, 0.58, 10.488], [8.675, 8.676, 7.241], [1.514, 0.545, 15.347], [8.685, 10.321, 7.29], [0.691, 2.09, 11.305], [0.257, 4.085, 6.433], [2.465, 3.141, 7.057], [4.642, 7.323, 14.65], [2.119, 8.528, 7.575], [7.323, 1.287, 9.056], [10.026, 3.853, 7.886], [3.101, 0.407, 6.989], [5.366, 3.873, 5.869], [5.751, 4.646, 11.684], [0.922, 7.451, 7.638], [7.152, 1.25, 13.237], [5.568, 1.703, 13.396], [9.201, 5.213, 8.286], [3.065, 4.588, 12.402], [5.353, 5.422, 10.304], [3.167, 1.871, 7.737], [7.318, 8.254, 6.404], [10.245, 1.98, 22.987], [8.89, 8.983, 24.448], [3.639, 5.479, 24.458], [8.889, 5.479, 24.449], [10.257, 5.478, 22.981], [7.588, 3.727, 24.087], [10.257, 8.98, 22.979], [4.058, 0.462, 18.334], [8.068, 7.877, 16.8], [3.523, 6.206, 12.433], [2.343, 7.229, 24.088], [7.594, 7.23, 24.079], [9.941, 5.465, 20.974], [8.831, 0.243, 22.497], [6.44, 1.981, 24.516], [9.344, 3.701, 20.22], [7.886, 5.836, 17.291], [3.581, 3.722, 22.506], [9.838, 5.354, 16.174], [2.335, 0.231, 24.095], [3.984, 2.144, 15.898], [3.719, 3.782, 19.229], [7.634, 7.357, 19.595], [9.027, 4.858, 18.564], [2.188, 2.456, 14.972], [1.187, 1.98, 24.517], [6.11, 3.727, 22.703], [2.292, 7.331, 19.082], [0.56, 0.21, 19.91], [5.005, 5.48, 22.985], [0.861, 3.727, 22.704], [6.449, 5.485, 24.507], [5.512, 2.784, 17.896], [7.51, 2.908, 20.002], [3.594, 7.232, 22.503], [6.109, 0.234, 22.703], [4.993, 1.981, 22.994], [9.986, 1.811, 20.829], [8.346, 9.91, 17.299], [5.279, 5.455, 20.874], [6.45, 8.978, 24.509], [2.18, 9.336, 19.842], [6.12, 7.231, 22.691], [4.282, 7.527, 18.652], [7.588, 0.232, 24.086], [5.176, 1.736, 20.796], [5.004, 8.981, 22.987], [9.435, 7.3, 20.284], [3.631, 1.982, 24.476], [5.674, 7.199, 19.966], [8.832, 3.72, 22.499], [5.728, 3.838, 19.584], [1.198, 5.483, 24.512], [5.109, 9.052, 20.835], [3.639, 8.982, 24.459], [10.132, 9.095, 20.863], [0.861, 0.234, 22.704], [3.58, 0.243, 22.508], [0.646, 4.961, 17.647], [2.269, 5.957, 20.375], [2.336, 3.727, 24.094], [8.882, 1.981, 24.466], [1.824, 3.359, 16.862], [0.872, 7.23, 22.694], [10.688, 7.065, 18.79], [8.845, 7.232, 22.494], [3.799, 0.106, 20.229], [3.503, 2.307, 17.878], [2.142, 6.215, 17.392], [1.197, 8.977, 24.51], [6.936, 0.518, 16.505], [6.266, 5.475, 18.478], [9.273, 7.927, 14.564], [9.039, 3.966, 14.747], [7.336, 4.354, 16.038], [4.572, 9.54, 16.123], [6.187, 2.37, 15.938], [7.316, 0.848, 20.701], [2.247, 1.521, 19.977], [7.573, -0.317, 19.116], [4.228, 5.542, 16.327], [10.136, 0.041, 18.269], [9.439, -0.151, 15.494], [10.529, 2.362, 14.62], [2.267, 3.903, 20.667], [7.14, 10.095, 13.325], [1.354, 7.627, 11.883], [0.646, 3.716, 19.286]]}, "run_times": ["melt and quench of 2 cells with the learned potential PET-MAD, 64 runs (160 atoms): 1,968 to 5,215 s each on 4 vCPUs (AMD EPYC, Intel Xeon).", "r²SCAN relaxation, 125 runs (160 atoms): 128 to 1,288 s each on 16 vCPUs (AMD EPYC, Intel Xeon).", "HSE06 single point, 4 runs (160 atoms): 514 to 918 s each on 16 vCPUs (AMD EPYC, Intel Xeon)."]}